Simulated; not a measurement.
{"formula": "Ca2BiSbO6", "space_group": "R-3", "property": "band gap", "method": {"name": "HSE06, without phonons or spin–orbit coupling, but for the values that name the coupling", "program": "dft", "known_error": "In our tests on 56 compounds of Tl, Pb or Bi, HSE06 without spin–orbit coupling missed the measured gap by 0.5 eV on average, and was usually too wide."}, "notes": ["The change that spin–orbit coupling makes to the gap is from HSE06 made self-consistent with it.", "In our tests on 16 gaps under 4 eV, HSE06 with the coupling was 0.2 eV narrower than measured on average, and it can be 1 eV narrower in an ionic crystal.", "Coordinates of k are in the reciprocal axes of the conventional cell."], "structure": {"cell": {"a": 5.875, "c": 14.126}, "sites": [["Ca", "6c", 0, 0, 0.2755], ["Bi", "3a", 0, 0, 0], ["Sb", "3b", 0, 0, 0.5], ["O", "18f", 0.0304, 0.287, 0.5842]], "relaxed_in": "r²SCAN", "starting_structure": "a calculated one from the Alexandria database"}, "values": {"band_gap_eV": 3.76, "gap_type": "indirect", "valence_top_at": "zone-boundary point k = (0, 0.5, 1)", "conduction_bottom_at": "zone-boundary point k = (0.5, 0, 0.5)", "least_direct_gap_eV": 4.23, "least_direct_gap_at": "zone-boundary point k = (0.5, 0, 0.5)", "band_gap_with_spin_orbit_eV": 3.4, "least_direct_gap_with_spin_orbit_eV": 3.87}, "ground_state": {"method": "r²SCAN", "program": "dft", "energy_above_hull_meV_per_atom": 56, "band_gap_eV": 3.12, "band_gap_with_spin_orbit_eV": 2.79, "magnetic_order": "none"}, "run_times": {"this_property": ["HSE06 single point with band energies, 2 runs (10 atoms): 9 s (3×3×3 k-mesh, bands at 2 k-points) and 13 s (50 k-points, bands at 3 k-points) on 16 vCPUs (AMD EPYC).", "HSE06+SOC single point with band energies (10 atoms, 3×3×3 k-mesh, bands at 2 k-points): 51 s on 16 vCPUs (AMD EPYC).", "Together these used 19 vCPU-minutes."]}}